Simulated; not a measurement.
{"formula": "CaLa2PdIn3Ge2", "space_group": "Amm2", "property": "Bader charges", "method": {"name": "r²SCAN, with Bader's analysis of the density", "program": "our DFT code", "known_error": "In our tests on over 100 crystals, our DFT code's and VASP's mean charges of an element differed by 0.01 e in the median, and by about 0.3 e at most, in perchlorates, where our DFT code's match a calculation with all the electrons."}, "notes": ["A Bader charge is not an oxidation state: in a salt it's usually smaller, and in an alloy it also counts how the atoms share the space.", "Our own script averages the atoms' charges, and gives any maximum of the density on a bond between two like atoms of a non-metal or metalloid to those atoms.", "Electrons between the atoms, as in an electride, count as an atom's unless the density has a maximum there."], "structure": {"cell": {"a": 4.496, "b": 12.999, "c": 7.54}, "sites": [["Ca", "2a", 0, 0, 0], ["La", "4d", 0, 0.2059, 0.3855], ["Pd", "2a", 0, 0, 0.5948], ["In", "2b", 0.5, 0, 0.3515], ["In", "4e", 0.5, 0.1185, 0.7118], ["Ge", "4e", 0.5, 0.1663, 0.0925]], "relaxed_in": "r²SCAN", "starting_structure": "a calculated one from the Open Quantum Materials Database"}, "values": {"mean_charges_e": {"Ca": 1.38, "La": 1.41, "Pd": -1.12, "In": -0.11, "Ge": -1.38}, "mean_basin_volumes_Å3": {"Ca": 14.8, "La": 23.5, "Pd": 24.1, "In": 24.9, "Ge": 29.8}}, "ground_state": {"method": "r²SCAN", "program": "our DFT code", "energy_above_hull_meV_per_atom": 1, "magnetic_order": "none"}, "run_times": {"this_property": ["Our DFT code, r²SCAN single point with Bader charges (9 atoms, 384 k-points): 58 s on 4 vCPUs (AMD EPYC)."]}}